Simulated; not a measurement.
{"formula": "KEuF4", "space_group": "Pnma", "property": "a calculation that gave no result", "of": {"calculation": "the spins' linear response", "settings": {"transition": "Curie", "functional": "r2SCAN+U"}}, "method": {"name": "the spins' linear response, for the crystal as relaxed in r²SCAN", "program": "dft"}, "notes": ["The remaining notes are on the crystal's structure and ground state.", "r²SCAN puts Eu's filled 4f levels too high, which narrows the gap of a compound of divalent Eu or closes it, and its volume can be 5% too small. It also binds trivalent Eu too weakly, by about 0.6 eV for each Eu atom beyond its usual error, in our test against measurement.", "Beside the open 4f shell of trivalent Ce, Eu or Yb, the gap in r²SCAN usually opens at the 4f levels, and was 4 to 8 times too narrow in our tests on five oxides.", "r²SCAN can choose the wrong magnetic order, or give one to a crystal that really has none."], "caution": "The crystal's structure or ground state is in some doubt; see the notes after the results.", "structure": {"cell": {"a": 6.157, "b": 3.673, "c": 15.394}, "sites": [["K", "4c", 0.2216, 0.25, 0.2011], ["Eu", "4c", 0.2521, 0.25, 0.9395], ["F", "4c", 0.0016, 0.25, 0.0581], ["F", "4c", 0.0958, 0.25, 0.8074], ["F", "4c", 0.1057, 0.25, 0.367], ["F", "4c", 0.1348, 0.25, 0.5386]], "relaxed_in": "r²SCAN", "starting_structure": "a calculated one from the Materials Project"}, "ground_state": {"method": "r²SCAN", "program": "dft", "energy_above_hull_meV_per_atom": 0, "magnetic_order": "ferromagnetic", "kind_of_order_is_decided_in_this_method": false}, "notes_on_the_results": {"notes": ["The calculation in r²SCAN+U (U = 5.4 eV on Eu) gave no ordering temperature. The response couldn't be completed, as happens where a moment dies on the finer mesh or the state is unstable, so there are no values.", "The remaining notes are on the crystal's structure and ground state.", "Its Eu has a moment of about 6 μB, which marks it as trivalent, or nearly so. The real trivalent ion has no moment in its ground state, since its orbital moment, which is left out here, cancels its spin. r²SCAN also puts its one empty majority-spin 4f level at or just above the Fermi level, which closes any real gap or makes it far too narrow.", "The magnetic order is undecided, since the lowest states are too close to rank with confidence."]}, "run_times": {"this_calculation": ["r²SCAN+U single point (24 atoms, 48 k-points, spin-polarised, light settings): 34 s on 4 vCPUs (Intel Xeon).", "r²SCAN+U single point with exchange couplings, stopped by an error (24 atoms, 64 k-points, spin-polarised): 8.9 min on 16 vCPUs (Intel Xeon).", "Together these used 2.4 vCPU-hours."]}}